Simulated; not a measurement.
{"formula": "La6FeGe2S14", "space_group": "P3", "property": "surface energy and band edges", "of": {"face": "(1 0 -1 0)", "terminations": ["half a plane of Fe, with S at 0.71 Å beneath it as cut", "half a plane of Fe, with S at 0.77 Å beneath it as cut"]}, "method": {"name": "r²SCAN on a slab, with HSE06 for the band edges that are marked so", "program": "dft", "known_error": "Magnets with a gap are untested, and on ten faces of other crystals ionisation energies were on average 0.8 eV too low in r²SCAN and 0.4 eV off in HSE06, and up to 1.7 and 1.1 too low."}, "notes": ["The slab was started in the crystal's magnetic order, and no other was tried at the face.", "The moments are sizes, for each element's outermost atoms, however deep those lie. Each is within a sphere whose radius is about 0.4 of its atom's shortest bond, so a change in that bond at the face changes the value by that alone.", "The cut leaves half of one plane on each side, and a face that ends in a whole plane can have very different values.", "The slab's two sides differ, so its energy and stress are their means, and any pair of numbers is in the order of the terminations.", "The slab's atoms weren't shaken in DFT, so any distortion that orders the orbitals at the face may have been missed. In our tests with a U on six faces whose ions have a choice of orbitals, shaking lowered two surface energies, by 12 and 23%.", "The slab is bare and stoichiometric. A learned potential (PET-OMat) chose its cut and starting positions, from which r²SCAN relaxed it, with its middle held. A reconstruction may have been missed.", "The remaining notes are on the crystal's structure and ground state.", "r²SCAN can choose the wrong magnetic order, or give one to a crystal that really has none."], "caution": "The crystal's structure or ground state is in some doubt; see the notes after the results.", "values": {"mean_surface_energy_J_per_m2": 0.66, "ionisation_energy_eV": [4.4, 4.43], "electron_affinity_eV": [3.58, 3.61], "ionisation_energy_hse06_eV": [5.44, 5.46], "electron_affinity_hse06_eV": [2.83, 2.86], "mean_tensile_surface_stress_averaged_over_directions_N_per_m": 0.3, "outer_atoms_move_out_from_slab_middle_A": [{"Fe": -0.52}, {"Fe": -0.69}], "moment_within_spheres_of_topmost_atoms_μB": [{"Fe": 3.15}, {"Fe": 3.1}], "their_moment_within_spheres_in_the_crystal_μB": [{"Fe": 3.46}, {"Fe": 3.46}]}, "structure": {"cell": {"a": 10.355, "c": 5.854}, "sites": [["La", "3d", 0.1264, 0.3551, 0], ["La", "3d", 0.356, 0.2306, 0.4972], ["Fe", "1a", 0, 0, 0.7313], ["Ge", "1b", "1/3", "2/3", 0.585], ["Ge", "1c", "2/3", "1/3", 0.0785], ["S", "1b", "1/3", "2/3", 0.2126], ["S", "1c", "2/3", "1/3", 0.7066], ["S", "3d", 0.0837, 0.2403, 0.4973], ["S", "3d", 0.1075, 0.5853, 0.732], ["S", "3d", 0.2403, 0.1541, 0.9681], ["S", "3d", 0.5207, 0.1079, 0.2267]], "relaxed_in": "r²SCAN", "starting_structure": "a guess, made by putting other elements into another crystal's structure, and relaxing or resizing it with learned potentials", "slab": {"atoms": 138, "thickness_A": 26.9, "surface_cell": {"a": 10.36, "b": 11.71, "gamma": 90.0}}}, "ground_state": {"method": "r²SCAN", "program": "dft", "energy_above_hull_meV_per_atom": 0, "magnetic_order": "ferromagnetic", "kind_of_order_is_decided_in_this_method": false}, "notes_on_the_results": {"notes": ["The cut breaks 9.9 La–S (2.83 to 3.11 Å) and 4.9 Fe–S (2.55 to 2.64 Å) bonds per nm², besides 0.8 La–Fe (3.48 Å) contacts, for the two new faces together.", "Another cut of this face gives 0.63 J/m², as the mean of its two sides.", "The remaining notes are on the crystal's structure and ground state.", "The magnetic order is undecided, since the lowest states are too close to rank with confidence.", "A distortion to a lower symmetry strains the crystal by up to 0.5% and shifts atoms by up to 0.04 Å, which is averaged out in the structure that is given.", "Without a U, the gap in r²SCAN of a compound with moments on an open d shell can be several times too narrow."]}, "run_times": {"this_property": ["The learned potential PET-OMat, first guess at the structure, which DFT may not use (23 atoms): 8 s on 4 vCPUs (AMD EPYC).", "The learned potential PET-OMat, screening and relaxations of candidate slabs, 5 runs: from 59 s (at most 96 atoms, 1 face) to 5.0 min (at most 96 atoms, 12 faces) on 16 vCPUs, summing to 13 min.", "r²SCAN single point, 25 runs (spin-polarised): from 60 s (46 atoms, 36 k-points) to 41 min (138 atoms, 9 k-points, cell with vacuum) on 16 vCPUs, summing to 3.6 h.", "r²SCAN single point, 7 runs (spin-polarised): from 5.8 min (46 atoms, 240 k-points) to 41 min (138 atoms, 24 k-points, cell with vacuum) on 32 vCPUs (Intel Xeon), summing to 2.8 h.", "r²SCAN relaxation in a fixed cell, 4 runs (spin-polarised, cell with vacuum): from 4.1 min (92 atoms, 6 k-points, 6 steps) to 13 min (92 atoms, 6 k-points, 10 steps) on 16 vCPUs, summing to 33 min.", "r²SCAN relaxation in a fixed cell, 2 runs (138 atoms, 6 k-points, spin-polarised, cell with vacuum): 13 min (6 steps) and 16 min (7 steps) on 32 vCPUs (Intel Xeon).", "r²SCAN relaxation in a fixed cell, unfinished (138 atoms, 12 k-points, spin-polarised, cell with vacuum): 11 h on 32 vCPUs (Intel Xeon).", "r²SCAN single point with band energies, 4 runs (spin-polarised): from 9 s (23 atoms, 12 k-points, bands at 1 k-point) to 23 min (138 atoms, 9 k-points, bands at 14 k-points, cell with vacuum) on 16 vCPUs, summing to 35 min.", "HSE06 single point with band energies (23 atoms, 12 k-points, bands at 4 k-points, spin-polarised): 90 s on 16 vCPUs (AMD EPYC).", "HSE06 single point (46 atoms, 6 k-points, spin-polarised, cell with vacuum): 13 min on 16 vCPUs (Intel Xeon).", "HSE06 single point (92 atoms, 4 k-points, spin-polarised, cell with vacuum): 29 min on 32 vCPUs (Intel Xeon).", "Together these used 571 vCPU-hours.", "These runs were for 8 cuts of its faces together."]}}